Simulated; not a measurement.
{"formula": "KSrCrO4", "space_group": "Pnma", "property": "electric field gradients and quadrupole couplings", "method": {"name": "r²SCAN+U (U = 1 eV on Cr)", "program": "dft", "known_error": "In our tests on 74 crystals, none a known magnet or with a U, 83 quadrupole couplings lay typically 10% from the measured ones, but small ones can be far off, and in four salts with nearly degenerate d orbitals Fe's Mössbauer splittings were mostly 1.6 to 3 times too large."}, "notes": ["The gradients are for atoms at rest. Vzz is the tensor's principal value of largest size. A coupling is the size of eQVzz/h, for the isotope's tabulated quadrupole moment Q (Stone, IAEA, INDC(NDS)-0833, 2021). A site's number counts its element's sites in the structure's order.", "The gradients are those of the magnetic state, whose order, uneven filling of the orbitals or slight distortion can give a site a gradient or an asymmetry that the structure's symmetry forbids. Where it makes a site's atoms differ, the largest is given. An NQR line leaves out the hyperfine field of that order, which would split it.", "The remaining notes are on the crystal's structure and ground state.", "r²SCAN+U can choose the wrong magnetic order, or give one to a crystal that really has none."], "caution": "Some of these results are doubtful; see the notes after them.", "structure": {"cell": {"a": 7.418, "b": 5.746, "c": 9.977}, "sites": [["K", "4c", 0.1517, 0.25, 0.0801], ["Sr", "4c", 0.4973, 0.25, 0.8026], ["Cr", "4c", 0.2234, 0.25, 0.4173], ["O", "4c", 0.3111, 0.25, 0.5755], ["O", "4c", 0.4984, 0.25, 0.0637], ["O", "8d", 0.2091, 0.5102, 0.8309]], "relaxed_in": "r²SCAN+U (U = 1 eV on Cr)", "starting_structure": "a calculated one from the Materials Cloud three-dimensional crystals database, as copied in the data set Massive Atomic Diversity"}, "values": {"sites": {"K": {"Vzz_1e21_V_per_m2": 1.21, "asymmetry": 0.54, "Vzz_axis": "at 68° to its shortest bond (to O)", "isotope": "39K", "quadrupole_coupling_size_MHz": 1.77, "highest_NQR_line_MHz": 0.928}, "Sr": {"Vzz_1e21_V_per_m2": -6.5, "asymmetry": 0.89, "isotope": "87Sr", "quadrupole_coupling_size_MHz": 48.0, "highest_NQR_line_MHz": 7.46}, "Cr": {"Vzz_1e21_V_per_m2": 9.49, "asymmetry": 0.13, "isotope": "53Cr", "quadrupole_coupling_size_MHz": 34.4, "highest_NQR_line_MHz": 17.3}, "O1": {"Vzz_1e21_V_per_m2": -4.69, "asymmetry": 0.69, "isotope": "17O", "quadrupole_coupling_size_MHz": 2.91, "highest_NQR_line_MHz": 0.808}, "O2": {"Vzz_1e21_V_per_m2": -4.46, "asymmetry": 0.48, "isotope": "17O", "quadrupole_coupling_size_MHz": 2.76, "highest_NQR_line_MHz": 0.795}, "O3": {"Vzz_1e21_V_per_m2": -3.8, "asymmetry": 0.88, "isotope": "17O", "quadrupole_coupling_size_MHz": 2.35, "highest_NQR_line_MHz": 0.635}}}, "ground_state": {"method": "r²SCAN+U", "program": "dft", "energy_above_hull_meV_per_atom": 6, "magnetic_order": "ferromagnetic", "kind_of_order_is_decided_in_this_method": false}, "notes_on_the_results": {"notes": ["Where the asymmetry is near 1, Vzz's sign and axis say little.", "The remaining notes are on the crystal's structure and ground state.", "The crystal lies 6 meV per atom above another structure of this formula, one built by analogy with a form of KSrVO₄, in space group P2_12_12_1.", "The magnetic order is undecided, since the lowest states are too close to rank with confidence.", "The gap depends on the order: in r²SCAN+U and on the same k-points, another state, with opposed spins and no net moment, has a gap that is 0.31 eV wider.", "The electrons with a U may settle in several states, and this is the lowest that a search found in this cell.", "In our tests on oxides of tetravalent or pentavalent Cr, so narrow a gap in r²SCAN with a U was typically a quarter of HSE06's. So it may be several times too narrow, though the only one that we could set against measurement was too wide."]}, "run_times": {"this_property": ["r²SCAN+U single point with electric field gradients (28 atoms, 96 k-points, spin-polarised): 38 s on 16 vCPUs (AMD EPYC)."]}}